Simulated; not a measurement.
{"film": "amorphous In–Ga–Zn oxide (In:Ga:Zn = 1:3:2)", "defect": "one added H", "method": "Plane-wave PAW DFT in VASP 6.6.1, with the potentials In_d, Ga_d_GW, Zn, O and H, at 450 eV, in a periodic amorphous cell of about 72 metal atoms, made self-consistent at the one k-point (¼, ¼, ¼). Each run begins with a rough one in PBEsol, which in a charged cell gives a BRMIX warning, as it starts from neutral atoms. Every run is a single point at a structure that r²SCAN relaxed in our DFT code, in a cell that a learned potential had quenched. A defect's structure is a minimum from a search about one site. It needn't be the lowest there, nor its charge the stable one. The cell has one defect for about 100 O, and a uniform background cancels any charge. Its O are matched to the perfect film's by the least movement, which also names any vacant site, and a distance from the defect is from the nearest of that site and its H. r²SCAN and LAK are meta-GGAs, and HSE06 is a screened hybrid. A quadrupole coupling, as NMR sees it, is C_Q = eQV_zz/h, where V_zz is the largest principal value in size of the electric field gradient at the nucleus, with the atoms at rest and no spin. η is that tensor's asymmetry, from 0 to 1, and near 1 the sign of C_Q means little. Q is 2.85783 for ²H, −25.58 for ¹⁷O, 772 for ¹¹⁵In, 107 for ⁷¹Ga and 122 for ⁶⁷Zn, in mb (Pyykkö, Mol. Phys. 116, 1328, 2018), the last good to 8%. The cores are frozen, so their polarisation is left out. The atoms described are any H, any hydroxyl's O, the nearest metal to any H on metal and, where electrons are trapped, the nearby metal or pair of metals whose spheres gain most s electrons in r²SCAN. Beside an H, those must also match the metals that hold the electrons in our DFT code. If that leaves no O or no metal, the most changed one is added, which is that within 4 Å whose 1s level the defect moves most, up or down. In, Ga and Zn count as bonded to O within 2.65, 2.35 and 2.5 Å, and to H within 2.45, 2.2 and 2.25, and H to O within 1.3.", "film's_making": "The film is modelled by 8 cubic, periodic and stoichiometric cells of 168 atoms, with no surface and no hydrogen of their own. A learned potential cooled each from a melt, at 10 K/ps from 1,900 to 700 K, at no pressure. r²SCAN relaxed the cells to zero pressure, though a cube keeps a shear stress of about 1 GPa, and aged them: it put a vacancy (neutral, and +2) or a proton at each O, or a hydride beside each metal atom, relaxed, undid that and relaxed again, and kept any form that was over 0.04 eV lower with no O–O or metal–metal bond. A wider search can still find lower ones. A sputtered or ALD film isn't made so, and its structure may differ.", "known_errors": "Against PySCF's r²SCAN with all electrons in 11 small molecules, the gradients at In, Ga and Zn were on average 10 to 12% too small with the usual potentials, and 2 to 4% with semicore ones, which free the next s and p shells. With either they were about 4% too small at O, and 3% too large at H. In four cells of amorphous InGaZnO₄, semicore potentials raised In's by 10%, Ga's by 9% and Zn's by 4%. No value here is corrected for that. In five defects' cells with the usual potentials, a cutoff of 600 eV or four k-points moved an element's in r²SCAN by under 1% on average. No larger cell was tried, and no second code has repeated a film.", "lab_check": "Against seven measured couplings of Zn, Ga and O in crystalline oxides and hydroxides, r²SCAN's median miss was 20%, which misses our bar of 15%, LAK's 20% and HSE06's 18%. r²SCAN's were 20 to 26% too small at three Ga, 43% at the one Zn, and up to 17% too large at three O. With semicore potentials, which we tried afterwards, its median miss was 18%. We found none at In or H, or in a film.", "series": "Quadrupole couplings: added H atoms in amorphous In–Ga–Zn oxide (In:Ga:Zn = 1:3:2)", "cell": {"name": "cell 3, site 142", "atoms_with_no_defect": "In12 Ga36 Zn24 O96", "side_Å": 12.78, "film's_density_g/cm³": 5.48}, "charge": "−1", "hydrogen_is": "a hydroxyl", "atoms_within_4_Å_of_the_defect_or_described_below,_by_their_numbers_in_this_cell,_xyz_in_Å": "H 168: 0.00 0.00 0.00; O 83: 0.85 0.18 -0.46; O 125: -1.54 0.20 1.08; Zn 71: 1.12 2.12 -0.88; Ga 31: 0.96 -0.59 -2.33; Ga 34: -0.99 1.90 1.68; O 153: -1.46 2.61 0.05; O 115: -0.36 -1.87 -2.32; O 161: -0.65 -2.35 1.87; O 104: 0.59 1.64 2.55; In 11: -3.07 1.20 -0.22; In 6: -1.04 -3.07 -0.66; Ga 22: -1.93 -0.91 2.55; O 142: -2.61 0.30 -2.07; In 8: 1.53 -2.39 1.77; Ga 36: 3.36 -0.14 -0.44; O 110: 1.03 -3.23 -0.17; In 9: -0.96 0.95 -3.25; O 88: 2.65 -1.43 -1.84; O 93: 2.98 1.45 -1.34; O 75: 3.29 -1.39 0.93; O 86: 1.89 3.27 0.64; Ga 40: 2.32 2.25 2.26; O 150: -3.02 -2.48 -0.83", "about_this_form": ["Its H is bonded as at charge +1, and metals nearby trap the two further electrons. Except in Ga-rich films with no In, such forms nearly always lie over their site's form at +1 in HSE06, even with the Fermi level at the conduction edge."], "nuclei": [{"nucleus": "²H of atom 168", "is": "a hydroxyl's H", "neighbours_(and_how_many_O_each_metal_has)": "nearest O at 0.984 and 1.89 Å; its O has Zn at 2.01 Å (4 O), Ga at 2.03 Å (4 O)", "C_Q_MHz": {"r²SCAN": 0.239, "LAK": 0.238, "HSE06": 0.24}, "η": {"r²SCAN": 0.04, "LAK": 0.04, "HSE06": 0.04}}, {"nucleus": "¹⁷O of atom 83", "is": "a hydroxyl's O", "neighbours_(and_how_many_O_each_metal_has)": "Zn at 2.01 Å (4 O), Ga at 2.03 Å (4 O); H at 0.984 Å", "from_the_defect_Å": 0.98, "in_the_perfect_film": "Ga at 1.86 Å (4 O), Zn at 1.92 Å (4 O), In at 2.07 Å (5 O)", "moved_from_there_Å": 1.55, "in_the_perfect_film_in_r²SCAN": {"C_Q_MHz": 5.97, "η": 0.04}, "C_Q_MHz": {"r²SCAN": -5.55, "LAK": -5.72, "HSE06": -5.69}, "η": {"r²SCAN": 0.59, "LAK": 0.55, "HSE06": 0.61}}, {"nucleus": "¹¹⁵In of atom 9", "is": "a metal with a share of the trapped electrons", "neighbours": "O at 2.13, 2.17 and 2.17 Å; nearest metal Ga at 2.63 Å", "from_the_defect_Å": 3.52, "in_the_perfect_film": "O at 2.06, 2.07, 2.10, 2.13 and 2.55 Å; nearest metal Ga at 2.93 Å", "moved_from_there_Å": 0.07, "s_electrons_gained_in_r²SCAN": 0.22, "in_the_perfect_film_in_r²SCAN": {"C_Q_MHz": 244, "η": 0.97}, "C_Q_MHz": {"r²SCAN": -337, "LAK": -356, "HSE06": -362}, "η": {"r²SCAN": 0.76, "LAK": 0.7, "HSE06": 0.74}}], "other_atoms_within_4_Å": {"columns": "the atom (and its neighbours), its distance from the defect in Å, C_Q in MHz in the perfect film in r²SCAN, the same here in r²SCAN, LAK and HSE06, and η here in r²SCAN", "rows": ["O 125 (InGa2) 1.89 4.54 3.39 3.22 3.49 0.41", "Zn 71 (4 O) 2.56 32.6 -21.1 -21.4 -22.0 0.50", "Ga 31 (4 O) 2.59 -13.7 10.4 11.1 10.6 0.79", "Ga 34 (4 O) 2.73 -17.5 18.4 18.5 19.0 0.97", "O 153 (InGaZn) 2.99 4.77 4.26 4.05 4.44 0.35", "O 115 (In2Ga) 3.00 3.99 5.17 4.87 5.42 0.29", "O 161 (InGa2) 3.07 3.15 2.59 -2.51 2.74 0.96", "O 104 (Ga2Zn) 3.09 4.82 5.04 4.65 5.26 0.75", "In 11 (5 O) 3.30 183 -201 -200 -214 0.79", "In 6 (5 O) 3.31 -258 286 283 302 0.43", "Ga 22 (5 O) 3.32 23.3 23.2 23.2 23.8 0.82", "O 142 (In2GaZn) 3.35 4.70 4.08 3.88 4.26 0.05", "In 8 (6 O) 3.35 261 305 301 320 0.43", "Ga 36 (5 O, was 4 O) 3.39 -28.3 -29.6 -30.0 -30.6 0.38", "O 110 (In2Ga) 3.40 4.68 3.75 3.52 3.92 0.29", "O 88 (Ga3Zn) 3.53 2.69 -2.02 -1.97 -2.07 0.72", "O 93 (In2GaZn) 3.58 3.72 2.14 2.04 2.21 0.70", "O 75 (In2GaZn) 3.69 3.14 3.30 3.17 3.46 0.49", "O 86 (InGaZn3) 3.83 1.69 1.95 1.88 2.02 0.35", "Ga 40 (5 O) 3.95 -16.8 12.4 12.4 12.8 0.78", "O 150 (InGaZn) 4.00 4.73 4.68 4.35 4.88 0.68"]}, "run_times": ["r²SCAN ground state, with core levels and field gradients, in VASP, 2 runs (168 to 169 atoms): 633 to 757 s each on 16 vCPUs (AMD EPYC, Intel Xeon).", "LAK ground state, with core levels and field gradients, in VASP (169 atoms): 826 s on 16 vCPUs (Intel Xeon).", "HSE06 ground state, with core levels and field gradients, in VASP (169 atoms): 2,895 s on 16 vCPUs (Intel Xeon)."]}